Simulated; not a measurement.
{"material": "amorphous SiO₂/largely crystalline HfO₂ with an oxide layer of 50% Eu and 50% Nb", "family": "dipole layers between amorphous silica and largely crystalline hafnia", "design": {"dopant": "Eu", "codopant": "Nb", "share": 50}, "added_cations_1e14_per_cm2": {"Eu": 3.63, "Nb": 3.63}, "method": "Learned potentials made this structure. NEP89 quenched the two films, and PET-MAD relaxed them, and then, with every mass set to 25 u, melted the middle of the stack at 5000 K, held it at 3200 K for 4.5 ps, cooled it to 1400 K in 9 ps and then to 100 K, and relaxed it. r²SCAN in VASP at 420 eV (PAW, Γ point, dipole correction) then relaxed it for up to 12 steps, towards 0.12 eV/Å. Atoms tagged 0 stayed where the potentials put them, and those tagged 2 moved as one body. A threshold shift is the vacuum step of a blank, which is the same stack with a layer of HfO₂, less this stack's. The learned potential is poor for open 4f shells, so it melted Y in place of Eu, and only the DFT relaxation tells the two apart. There Eu is trivalent, with its 4f electrons held in the core, so their levels are left out of the gap. Our DFT code has no PAW file of Eu, Gd or Yb with 4f in the core, so VASP calculated these cells. The undoped ones are our DFT code's.", "check_against_measurements": "This method missed its check: for six elements, differences between mean shifts were 0.32 V off, where 0.25 was allowed and predicting no change gives 0.44. That supports a large change's direction, and not its size. The other quantities are unchecked. No measured shift was compared for Eu. No measured shift was compared for Nb.", "limits": "There is no silicon channel, gate metal or fixed charge, and the layer was put at the interface by hand. The potentials have no explicit long-range electrostatics. PET-MAD's energies favour large dipoles more than r²SCAN's do, so it probably exaggerates differences between layers. The slab's free faces can set its gap. The melt's height is fixed by an assumed volume for each oxide, which the added thickness mostly repeats.", "note": "This is one small glass. Its step scatters from glass to glass by 0.6 to 1.2 V, depending on the layer, so only the mean of many is a prediction. A state's shares are of its weight inside VASP's PAW spheres, and another division would give other shares.", "zero_of_the_shifts": "The blank only adds HfO₂ to HfO₂, which should shift nothing, yet its vacuum step lies 0.26 ± 0.05 V from that of the stack with no layer, for an unknown cause. So the zero of these shifts is unsure by about that much, and those from the blank were mostly more negative than the measured ones. This layer's mean shift is negative from the blank and positive from the stack with no layer, so the calculation doesn't show which way it moves a threshold.", "threshold_shift_of_all_cells_V": {"mean": -0.213, "standard_error": 0.067, "cells": 127, "mean_from_the_stack_with_no_layer": 0.052}, "r2SCAN": {"vacuum_step_hafnia_less_silica_eV": 0.102, "slab_gap_eV": 2.63, "highest_filled_state_shares": {"Si": 0.0, "O": 0.95, "Hf": 0.04, "Eu": 0.0, "Nb": 0.0}, "lowest_empty_state_shares": {"Si": 0.03, "O": 0.16, "Hf": 0.0, "Eu": 0.01, "Nb": 0.79}, "threshold_shift_V": -2.244, "largest_force_left_eV_per_angstrom": 0.185, "dopants": {"Eu": {"effective_coordination_number": 5.79, "oxygen_bond_angstrom": 2.321, "share_of_its_oxygens_on_Si": 0.5, "share_of_its_oxygens_on_Hf": 0.6}, "Nb": {"effective_coordination_number": 5.16, "oxygen_bond_angstrom": 1.969, "share_of_its_oxygens_on_Si": 0.29, "share_of_its_oxygens_on_Hf": 0.67}}, "Si_O_Si_bridges": 41, "oxygens_on_one_Si": 16, "O_O_bonds": 0}, "structure_from_the_learned_potentials": {"cell_angstrom": [10.5, 10.5, 30.0], "elements": "Si Si O O O Si O Si Si O O Si O O Si O O O O O O Si O O Si Si Si Si O O O Si O O O O Si O Si O O O O O Si O O O Si O O Si O Si O O Si O O O Si O Si O O O O O Si O Si O Hf O Hf O O O O O O O O O Hf Hf Hf Hf O O O O O O O Hf Hf Hf O O O O O Hf Hf O O O O Hf O Hf O O O Hf O Hf Hf O Hf O O Hf O O O O Hf Hf Hf O Hf O O O O O Hf O Hf O O O O Eu O O O Nb O Eu Nb O O O Eu O O O Nb Eu O O O Nb O O", "tags": "110100111011100001001011010000100110001000000011011111000101111100111011111111111121212121222112112221222221222212122122121212212121112121111222111111111111111111111111", "positions_angstrom": [[8.528, 3.256, 13.256], [5.625, 7.422, 9.81], [6.332, 1.3, 5.462], [4.087, 7.658, 18.798], [5.314, 8.679, 8.669], [4.929, 1.329, 6.316], [4.165, 1.87, 12.294], [7.409, 2.801, 10.31], [10.267, 0.564, 12.648], [9.841, 3.925, 7.189], [5.743, 2.748, 10.289], [6.088, 4.471, 17.65], [1.965, 5.143, 9.971], [1.359, 10.039, 5.709], [8.41, 9.022, 7.656], [3.289, 8.158, 5.889], [5.456, 6.79, 6.685], [9.283, 1.764, 13.323], [3.045, 9.826, 7.902], [9.927, 9.384, 7.227], [4.278, 6.478, 10.287], [8.284, 3.799, 7.651], [3.013, 2.676, 10.268], [9.822, 0.212, 11.115], [10.483, 0.13, 6.354], [10.348, 5.604, 14.556], [7.74, 1.018, 6.236], [6.879, 6.454, 7.38], [4.402, 2.863, 6.396], [0.426, 1.409, 7.224], [1.087, 3.49, 11.759], [3.821, 6.833, 6.668], [3.861, 0.31, 5.625], [3.45, 6.175, 15.108], [9.151, 3.622, 16.829], [8.003, 7.577, 7.051], [0.567, 2.962, 7.615], [3.082, 6.84, 8.146], [1.617, 3.57, 10.256], [7.867, 2.301, 7.223], [8.279, 9.181, 9.248], [9.19, 0.723, 5.483], [6.716, 6.516, 8.999], [3.444, 5.372, 6.042], [4.472, 10.071, 8.675], [1.948, 3.514, 7.041], [6.392, 5.318, 16.247], [4.352, 0.326, 10.133], [2.856, 9.693, 6.271], [9.536, 4.469, 13.653], [7.747, 1.212, 10.086], [3.28, 5.725, 9.263], [5.962, 7.709, 11.341], [6.156, 4.688, 14.721], [8.104, 3.951, 9.242], [0.556, 2.949, 9.233], [3.469, 4.04, 6.991], [0.059, 6.955, 13.688], [7.447, 10.14, 7.018], [2.512, 8.962, 17.342], [2.992, 4.571, 14.953], [7.383, 0.22, 16.339], [0.924, 8.362, 13.663], [2.16, 8.054, 12.675], [3.98, 4.497, 8.496], [5.157, 0.792, 7.849], [2.176, 1.124, 16.5], [1.3, 1.146, 12.774], [4.419, 1.876, 10.666], [7.414, 4.981, 6.955], [8.321, 10.235, 10.6], [7.607, 9.578, 11.911], [7.659, 4.422, 20.6], [8.463, 7.374, 18.025], [7.764, 1.007, 20.469], [2.471, 2.636, 20.832], [9.634, 9.284, 17.052], [4.762, 4.961, 18.472], [7.682, 9.677, 19.057], [8.274, 1.727, 18.631], [2.579, 5.333, 20.332], [9.373, 2.624, 20.902], [2.51, 9.475, 24.529], [5.752, 7.918, 20.831], [2.508, 2.79, 23.004], [0.665, 1.399, 20.308], [6.008, 8.039, 23.01], [9.614, 8.959, 19.248], [4.258, 6.636, 22.524], [6.492, 2.704, 20.775], [9.51, 9.471, 24.534], [7.758, 9.158, 22.717], [2.508, 1.414, 24.476], [9.73, 7.838, 20.887], [0.807, 10.258, 18.761], [4.26, 0.125, 24.101], [0.973, 10.08, 16.576], [6.747, 8.094, 13.168], [2.509, 6.665, 24.479], [0.758, 9.158, 22.714], [0.761, 6.637, 22.523], [5.992, 8.52, 17.201], [0.758, 3.908, 22.711], [6.008, 2.791, 23.004], [7.76, 0.124, 24.102], [2.506, 4.223, 24.53], [7.757, 6.638, 22.523], [9.42, 5.358, 20.062], [4.257, 1.387, 22.52], [7.759, 5.374, 24.103], [0.761, 1.386, 22.518], [9.509, 2.79, 23.004], [0.789, 5.149, 18.347], [6.01, 4.219, 24.533], [5.878, 0.214, 20.554], [4.258, 5.374, 24.105], [7.76, 1.386, 22.519], [5.753, 9.07, 19.258], [0.759, 5.374, 24.102], [9.509, 6.661, 24.477], [9.32, 5.478, 17.815], [4.259, 3.909, 22.716], [4.095, 10.207, 18.913], [9.509, 8.04, 23.008], [2.564, 7.859, 20.86], [4.262, 9.161, 22.712], [9.509, 1.41, 24.472], [5.996, 5.304, 20.882], [2.51, 8.041, 23.007], [4.062, 1.223, 20.345], [0.76, 0.125, 24.1], [2.371, 0.073, 20.603], [4.417, 6.342, 20.383], [9.605, 6.02, 15.912], [6.008, 9.468, 24.538], [6.176, 5.912, 13.633], [9.509, 4.221, 24.531], [9.589, 0.057, 20.578], [2.541, 3.913, 18.9], [6.24, 2.887, 17.118], [0.67, 6.34, 20.366], [6.01, 1.409, 24.471], [7.759, 3.909, 22.714], [6.006, 6.66, 24.479], [7.826, 8.236, 14.891], [4.047, 7.861, 16.278], [7.266, 3.46, 14.336], [1.518, 8.793, 15.111], [2.524, 2.757, 14.665], [2.454, 9.026, 19.302], [4.709, 3.897, 14.949], [4.116, 2.158, 16.512], [7.834, 8.792, 16.634], [9.921, 1.218, 16.276], [2.865, 3.971, 16.735], [1.222, 4.817, 15.012], [0.78, 2.954, 16.434], [7.908, 3.35, 11.755], [3.056, 4.599, 13.17], [3.928, 2.374, 18.7], [8.204, 1.904, 16.866], [3.826, 6.755, 12.861], [10.346, 9.609, 13.384], [7.43, 4.711, 18.561], [0.866, 7.76, 18.966], [2.491, 2.651, 12.81], [1.02, 2.562, 18.683], [5.034, 8.36, 14.024]]}, "structure_after_r2SCAN": {"cell_angstrom": [10.5, 10.5, 30.0], "elements": "Si Si O O O Si O Si Si O O Si O O Si O O O O O O Si O O Si Si Si Si O O O Si O O O O Si O Si O O O O O Si O O O Si O O Si O Si O O Si O O O Si O Si O O O O O Si O Si O Hf O Hf O O O O O O O O O Hf Hf Hf Hf O O O O O O O Hf Hf Hf O O O O O Hf Hf O O O O Hf O Hf O O O Hf O Hf Hf O Hf O O Hf O O O O Hf Hf Hf O Hf O O O O O Hf O Hf O O O O Eu O O O Nb O Eu Nb O O O Eu O O O Nb Eu O O O Nb O O", "tags": "110100111011100001001011010000100110001000000011011111000101111100111011111111111121212121222112112221222221222212122122121212212121112121111222111111111111111111111111", "positions_angstrom": [[8.865, 3.241, 13.139], [5.656, 7.446, 9.808], [6.332, 1.3, 5.462], [4.74, 7.518, 18.627], [5.314, 8.679, 8.669], [4.929, 1.329, 6.316], [4.399, 1.797, 12.232], [7.494, 2.783, 10.296], [10.478, 0.52, 12.492], [9.841, 3.925, 7.189], [5.831, 2.758, 10.222], [6.638, 4.4, 17.479], [1.972, 5.14, 9.948], [1.359, 10.039, 5.709], [8.41, 9.022, 7.656], [3.289, 8.158, 5.889], [5.456, 6.79, 6.685], [9.545, 1.725, 13.217], [3.045, 9.826, 7.902], [9.927, 9.384, 7.227], [4.333, 6.472, 10.252], [8.284, 3.799, 7.651], [3.086, 2.697, 10.307], [9.945, 0.265, 10.961], [10.483, 0.13, 6.354], [10.757, 5.551, 14.388], [7.74, 1.018, 6.236], [6.879, 6.454, 7.38], [4.402, 2.863, 6.396], [0.426, 1.409, 7.224], [1.153, 3.459, 11.755], [3.821, 6.833, 6.668], [3.861, 0.31, 5.625], [3.838, 6.088, 14.892], [9.644, 3.574, 16.594], [8.003, 7.577, 7.051], [0.567, 2.962, 7.615], [3.082, 6.84, 8.146], [1.636, 3.569, 10.252], [7.867, 2.301, 7.223], [8.279, 9.181, 9.248], [9.19, 0.723, 5.483], [6.716, 6.516, 8.999], [3.444, 5.372, 6.042], [4.472, 10.071, 8.675], [1.948, 3.514, 7.041], [6.715, 5.331, 16.084], [4.37, 0.322, 10.112], [2.856, 9.693, 6.271], [9.879, 4.453, 13.5], [7.792, 1.194, 10.041], [3.291, 5.733, 9.268], [6.002, 7.755, 11.329], [6.56, 4.687, 14.544], [8.104, 3.951, 9.242], [0.556, 2.949, 9.233], [3.469, 4.04, 6.991], [0.472, 6.875, 13.478], [7.447, 10.14, 7.018], [3.137, 8.778, 17.047], [3.412, 4.491, 14.752], [7.886, 0.096, 16.145], [1.193, 8.358, 13.387], [2.392, 8.135, 12.334], [3.98, 4.497, 8.496], [5.157, 0.792, 7.849], [2.757, 1.004, 16.307], [1.518, 1.07, 12.623], [4.528, 1.87, 10.617], [7.414, 4.981, 6.955], [8.428, 10.249, 10.558], [7.791, 9.556, 11.872], [8.286, 4.293, 20.406], [9.141, 7.278, 17.937], [8.449, 0.849, 20.239], [3.187, 2.462, 20.613], [10.273, 9.164, 16.859], [5.317, 4.855, 18.331], [8.356, 9.582, 18.866], [8.841, 1.668, 18.427], [3.198, 5.181, 20.095], [10.073, 2.428, 20.677], [3.203, 9.262, 24.286], [6.433, 7.719, 20.608], [3.201, 2.578, 22.761], [1.333, 1.209, 20.115], [6.7, 7.826, 22.767], [10.272, 8.787, 19.043], [4.951, 6.423, 22.281], [7.176, 2.546, 20.558], [10.202, 9.258, 24.291], [8.451, 8.945, 22.474], [3.2, 1.201, 24.233], [10.422, 7.666, 20.67], [1.463, 10.094, 18.562], [4.953, -0.088, 23.858], [1.609, 9.952, 16.394], [7.059, 8.022, 13.099], [3.201, 6.452, 24.236], [1.451, 8.945, 22.471], [1.454, 6.424, 22.28], [6.709, 8.3, 17.116], [1.451, 3.695, 22.468], [6.701, 2.578, 22.761], [8.452, -0.089, 23.859], [3.199, 4.01, 24.288], [8.45, 6.425, 22.28], [10.049, 5.204, 19.856], [4.95, 1.174, 22.277], [8.452, 5.161, 23.86], [1.454, 1.173, 22.275], [10.202, 2.577, 22.761], [1.356, 4.937, 18.085], [6.703, 4.006, 24.29], [6.548, 0.072, 20.336], [4.951, 5.162, 23.862], [8.453, 1.173, 22.276], [6.45, 8.93, 19.099], [1.452, 5.161, 23.859], [10.202, 6.448, 24.234], [9.899, 5.393, 17.65], [4.952, 3.696, 22.473], [4.794, 10.052, 18.659], [10.202, 7.827, 22.765], [3.227, 7.674, 20.644], [4.954, 8.948, 22.47], [10.201, 1.197, 24.23], [6.612, 5.114, 20.688], [3.202, 7.828, 22.764], [4.748, 1.075, 20.086], [1.452, -0.088, 23.857], [3.076, -0.087, 20.371], [5.051, 6.171, 20.189], [10.044, 6.009, 15.749], [6.701, 9.256, 24.295], [6.657, 5.923, 13.48], [10.202, 4.008, 24.288], [10.258, -0.105, 20.35], [3.194, 3.746, 18.704], [6.794, 2.862, 16.893], [1.309, 6.167, 20.144], [6.702, 1.196, 24.228], [8.452, 3.696, 22.471], [6.699, 6.447, 24.236], [8.328, 8.159, 14.652], [4.762, 7.519, 16.259], [7.654, 3.46, 14.242], [1.824, 8.848, 14.785], [2.933, 2.703, 14.53], [3.124, 8.866, 19.076], [5.13, 3.872, 14.641], [4.705, 2.004, 16.198], [8.469, 8.713, 16.423], [10.456, 1.102, 16.099], [3.446, 3.897, 16.536], [1.628, 4.75, 14.837], [1.307, 2.889, 16.339], [8.118, 3.305, 11.691], [3.346, 4.542, 12.944], [4.564, 2.228, 18.441], [8.745, 1.821, 16.642], [4.056, 6.84, 12.72], [10.532, 9.51, 13.094], [7.991, 4.673, 18.359], [1.519, 7.571, 18.729], [2.7, 2.62, 12.682], [1.684, 2.391, 18.533], [5.425, 8.317, 14.041]]}, "run_times": ["melt and quench of 2 cells with the learned potential PET-MAD, 64 runs (168 atoms): 2,501 to 6,194 s each on 4 vCPUs (AMD EPYC, Intel Xeon).", "r²SCAN relaxation in VASP, 128 runs (168 atoms): 1,434 to 18,487 s each on 16 vCPUs (AMD EPYC, Intel Xeon).", "HSE06 single point in VASP, 4 runs (168 atoms): 1,682 to 2,807 s each on 16 vCPUs (AMD EPYC, Intel Xeon)."]}